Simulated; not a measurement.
{"formula": "CrSbO4", "space_group": "I-4m2", "property": "band gap and magnetic moments under pressure", "method": {"name": "r²SCAN+U (U = 1 eV on Cr), from cells of slightly less and more volume with the shape and atoms relaxed, at 0 K", "program": "dft", "known_error": "In our tests of r²SCAN on nine mostly stiff crystals without moments, the gap's dE/d ln V was on average 1.0 eV from the measured one and its dE/dP 7 meV per GPa, though a soft crystal's error per GPa can be many times that, and those tests say nothing of a magnet's slopes."}, "notes": ["The slopes leave out spin–orbit coupling, which can change them.", "The remaining notes are on the crystal's structure and ground state.", "In our tests on oxides, the gap in r²SCAN with a U missed measured ones by 0.5 eV on average, and was about as often too wide as too narrow.", "r²SCAN+U can choose the wrong magnetic order, or give one to a crystal that really has none."], "structure": {"cell": {"a": 3.913, "c": 9.465}, "sites": [["Cr", "2a", 0, 0, 0], ["Sb", "2c", 0, 0.5, 0.25], ["O", "4e", 0, 0, 0.2099], ["O", "4f", 0, 0.5, 0.0434]], "relaxed_in": "r²SCAN+U (U = 1 eV on Cr)", "starting_structure": "a calculated one from the Materials Project"}, "values": {"gap_slope_with_pressure_meV_per_GPa": 9.7, "gap_slope_with_log_volume_eV": -1.57, "least_direct_gap_slope_with_log_volume_eV": -4.91, "log_moment_slope_with_log_volume": 0.14, "hydrostatic_bulk_modulus_GPa": 162}, "ground_state": {"method": "r²SCAN+U", "program": "dft", "energy_above_hull_meV_per_atom": 104, "band_gap_eV": 1.62, "band_gap_with_spin_orbit_eV": 1.62, "magnetic_order": "antiferromagnetic"}, "notes_on_the_results": {"notes": ["With 2% less and more volume (steps of 0.02 in ln V), and the shape and atoms relaxed, in the same magnetic order, the pressure changes by +3.36 and −3.13 GPa, which is a bulk modulus of 162 GPa. Each 1% of volume changes a by 0.26% and c by 0.49%.", "The r²SCAN+U gap changes by +32 meV when squeezed and by −31 meV when stretched, so dE/d ln V is −1.57 eV and dE/dP is 9.7 meV per GPa.", "The least direct gap changes by +101 meV when squeezed and by −96 meV when stretched, so its dE/d ln V is −4.91 eV and its dE/dP is 30.3 meV per GPa.", "The integral of the spin density's size, which is 0.52 μB per atom, changes by −0.28% when squeezed and by +0.29% when stretched, so d ln m/d ln V is 0.14.", "The remaining notes are on the crystal's structure and ground state.", "The crystal lies 104 meV per atom above another structure of this formula, one built by analogy with a form of VSbO₄, in space group I4_1md."]}, "run_times": {"this_property": ["r²SCAN+U relaxation in a fixed cell, 5 runs (12 atoms, 256 k-points, spin-polarised): from 10 s (2 steps) to 25 s (4 steps) on 16 vCPUs (Intel Xeon), summing to 76 s.", "r²SCAN+U single point with band energies, 3 runs (12 atoms, 256 k-points, bands at 24 k-points, spin-polarised): 27 to 29 s each on 4 vCPUs (Intel Xeon), summing to 84 s.", "Together these used 26 vCPU-minutes."]}}